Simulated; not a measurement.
{"formula": "Fr2KScCl6", "space_group": "Fm-3m", "property": "refractive index and optical absorption", "method": {"name": "r²SCAN+rVV10 by independent particles, moved to HSE06's gap, without excitons, local fields, phonons or spin–orbit coupling", "program": "dft", "known_error": "In our tests on 54 crystals with direct gaps over 1.2 eV, it missed the refractive index measured below the gap by 3% on average, while Abbe numbers were about a quarter too high, and absorption near the edge was often only half the measured."}, "notes": ["The onsets rest on HSE06's gap, which is too narrow in such halides, and leave out excitons, which lower a real edge and so take back part of that error. In our tests on five, that gap lay from 1.5 eV under the measured edge of absorption to 0.3 above it.", "The remaining notes are on the crystal's structure and ground state.", "Nearly all the compounds of Fr from which the hull is built are copies of like elements' compounds, so a missing competing phase is likelier than usual.", "The gap of a halide in r²SCAN+rVV10 is typically 25 to 35% too narrow, by our tests."], "structure": {"cell": {"a": 10.854}, "sites": [["Fr", "8c", 0.25, 0.25, 0.25], ["K", "4a", 0, 0, 0], ["Sc", "4b", 0.5, 0.5, 0.5], ["Cl", "24e", 0.2714, 0, 0]], "relaxed_in": "r²SCAN+rVV10", "starting_structure": "a guess, made by putting other elements into another crystal's structure, with its cell estimated from like compounds, by learned potentials and a fit to DFT's volumes"}, "values": {"refractive_index_at_long_wavelengths": 1.69, "electronic_permittivity": 2.85, "refractive_index_at_589_nm": 1.71, "abbe_number": 41, "onset_of_direct_absorption_at_1_per_μm_eV": 5.87, "onset_above_band_gap_eV": 0.18, "onset_of_direct_absorption_at_10_per_μm_eV": 5.99, "direct_absorption_at_589_nm_per_μm": 0, "efficiency_of_an_ideal_solar_cell_0.5_μm_thick_by_direct_absorption_percent": 0.0}, "ground_state": {"method": "r²SCAN+rVV10", "program": "dft", "energy_above_hull_meV_per_atom": 0, "magnetic_order": "none"}, "notes_on_the_results": {"notes": ["Every transition is moved up by 1.15 eV, which makes the least direct gap 5.70 eV, as in HSE06. That is also its band gap, to within 0.02 eV.", "The transition across r²SCAN+rVV10's least direct gap, at X, is forbidden or nearly so: its Kane energy 2|p|²/m is under 0.01 eV. The first transition at that point whose mean Kane energy is 1 eV or more lies 0.37 eV higher.", "Up to 13 eV, the mean ε₂, smoothed by 0.1 eV, has 5 peaks, of which the lowest in energy and the most prominent are 3.6 at 6.4 eV, 2.9 at 7.7 eV, 4.9 at 9.0 eV and 2.8 at 12.0 eV."]}, "run_times": {"this_property": ["HSE06 single point with band energies (10 atoms, 16 k-points, bands at 2 k-points): 11 s on 16 vCPUs (Intel Xeon).", "r²SCAN+rVV10 single point with independent-particle optics, 2 runs (10 atoms, 4×4×4 k-mesh): 32 s (1 k-point for the optics, 36 empty bands) and 4.4 min (61 empty bands, k·p interpolation between the k-points) on 4 vCPUs (Intel Xeon).", "Together these used 23 vCPU-minutes."]}}